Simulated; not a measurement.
{"formula": "BaCaGeSe4", "space_group": "P2_1/m", "property": "band gap under pressure", "method": {"name": "r²SCAN+rVV10, from cells of slightly less and more volume with the shape and atoms relaxed, at 0 K", "program": "dft", "known_error": "In our tests of r²SCAN on nine mostly stiff crystals without moments, the gap's dE/d ln V was on average 1.0 eV from the measured one and its dE/dP 7 meV per GPa, though a soft crystal's error per GPa can be many times that."}, "notes": ["The remaining notes are on the crystal's structure and ground state.", "The gap in r²SCAN+rVV10 is typically 20 to 30% too narrow, by our tests."], "caution": "Some of these results are doubtful; see the notes after them.", "values": {"gap_slope_with_pressure_meV_per_GPa": -30.8, "gap_slope_with_log_volume_eV": 1.07, "least_direct_gap_slope_with_log_volume_eV": 0.13, "hydrostatic_bulk_modulus_GPa": 34.9}, "structure": {"cell": {"a": 6.888, "b": 7.008, "c": 8.628, "beta": 107.53}, "sites": [["Ba", "2e", 0.2515, 0.25, 0.0622], ["Ca", "2e", 0.2369, 0.25, 0.5585], ["Ge", "2e", 0.7802, 0.25, 0.6819], ["Se", "2e", 0.575, 0.25, 0.4137], ["Se", "2e", 0.5924, 0.25, 0.869], ["Se", "4f", 0.0062, 0.5088, 0.7316]], "relaxed_in": "r²SCAN+rVV10", "starting_structure": "a calculated one from the Alexandria database"}, "ground_state": {"method": "r²SCAN+rVV10", "program": "dft", "energy_above_hull_meV_per_atom": 31, "band_gap_eV": 1.91, "magnetic_order": "none"}, "notes_on_the_results": {"notes": ["With 2% less and more volume (steps of 0.02 in ln V), and the shape and atoms relaxed, the pressure changes by +0.73 and −0.66 GPa, which is a bulk modulus of 34.9 GPa. Each 1% of volume changes a by 0.35%, b by 0.39% and c by 0.25%, and the angles too.", "The r²SCAN+rVV10 gap changes by −24 meV when squeezed and by +19 meV when stretched, so dE/d ln V is 1.07 eV and dE/dP is −30.8 meV per GPa.", "The least direct gap changes by −5 meV when squeezed and by 0 meV when stretched, so its dE/d ln V is 0.13 eV and its dE/dP is −3.6 meV per GPa. The two sides differ, so that slope is rough.", "Its elastic constants didn't settle whether the structure is mechanically stable, and these results are for it with its symmetry kept.", "A slope of under 1 eV in the volume is within the method's error, so even its sign is unsure."]}, "run_times": {"this_property": ["r²SCAN+rVV10 relaxation in a fixed cell, 7 runs (14 atoms, 96 k-points): from 24 s to 49 s (both of those: 5 steps) on 16 vCPUs, summing to 4.2 min.", "r²SCAN+rVV10 single point with band energies, 3 runs (14 atoms, 24 k-points): from 12 s (bands at 50 k-points) to 13 s (bands at 39 k-points) on 16 vCPUs (Intel Xeon), summing to 37 s.", "Together these used 78 vCPU-minutes."]}}